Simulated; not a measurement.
{"formula": "K3P", "space_group": "P6_3/mmc", "property": "dielectric response", "method": {"name": "r²SCAN perturbation theory for the field, and r²SCAN+rVV10 finite displacements for the vibrations, at 0 K", "program": "dft", "known_error": "In our tests against measurements, in r²SCAN, electronic permittivities of main-group and closed-shell compounds were typically 4% too high (65 crystals), and static ones under 20 were 4% off (85, mostly measured at room temperature)."}, "notes": ["In our tests on crystals that have gaps under 1.5 eV and no Pb or Bi, the electronic permittivity was up to 40% off.", "The indices and the reflectance, at normal incidence, hold well below the gap and above the vibrations, and the polarisability is by Clausius and Mossotti's relation. A single permittivity is a mean over directions, and the single index and the reflectance follow from the mean electronic permittivity. The principal indices are listed lowest first, and the birefringence is their spread.", "Tensors have x along a and y in the plane of a and b, and a Born tensor is that of the atom at its site's listed position, with a row for each direction of the field. An element's sites are numbered in the structure's order.", "The listed frequencies are harmonic, at Γ and transverse, with each degenerate set given once. Stability away from Γ wasn't calculated."], "caution": "Some of these results are doubtful; see the notes after them.", "values": {"static_permittivity": 11.8, "electronic_permittivity": 5.8, "ionic_permittivity": 6.04, "refractive_index": 2.41, "principal_refractive_indices": [2.348, 2.348, 2.524], "birefringence": 0.176, "reflectance_below_the_gap": 0.171, "electronic_polarisability_Å3_per_formula_unit": 20.1, "static_permittivity_tensor": [[10.5, 0, 0], [0, 10.5, 0], [0, 0, 14.6]], "electronic_permittivity_tensor": [[5.51, 0, 0], [0, 5.51, 0], [0, 0, 6.37]], "born_charges_e": [{"site": "K1", "mean": 0.92, "tensor": [[0.9, 0, 0], [0, 0.9, 0], [0, 0, 0.95]]}, {"site": "K2", "mean": 0.86, "tensor": [[0.83, 0, 0], [0, 0.83, 0], [0, 0, 0.92]]}, {"site": "P", "mean": -2.64, "tensor": [[-2.56, 0, 0], [0, -2.56, 0], [0, 0, -2.79]]}], "infrared_active_frequencies_cm-1": [65, 108, 152, 173], "permittivity_that_each_adds": [1.33, 1.91, 1.42, 1.4], "other_optical_frequencies_cm-1": [62, 63, 66, 97, 102, 111, 143, 150, 175, 180], "highest_polar_longitudinal_frequency_cm-1": 210}, "structure": {"cell": {"a": 5.636, "c": 9.96}, "sites": [["K", "2b", 0, 0, 0.25], ["K", "4f", "1/3", "2/3", 0.5814], ["P", "2c", "1/3", "2/3", 0.25]], "relaxed_in": "r²SCAN+rVV10", "starting_structure": "a calculated one from the Materials Project"}, "ground_state": {"method": "r²SCAN+rVV10", "program": "dft", "energy_above_hull_meV_per_atom": 0, "magnetic_order": "none"}, "notes_on_the_results": {"notes": ["The least direct gap is only 0.69 eV in r²SCAN+rVV10, whose gaps are usually too narrow, so the electronic permittivity and the figures that grow with it may be too large. In our tests r²SCAN's ε∞ was 7% above measurement in GaAs, but 29% in Cu₂O, whose band edge has d states.", "Of the 6.04 that the ions add to the mean permittivity, 1.91 comes from the vibration at 108 cm⁻¹ (kinetic energy 71% K and 29% P), 1.42 from that at 152 cm⁻¹ (68% P and 32% K) and 1.40 from that at 173 cm⁻¹ (50% P and 50% K). The lowest vibration that adds 0.1 or more is at 65 cm⁻¹ (89% K and 11% P), and adds 1.33. The polar vibrations' mean frequency, weighted by what each adds and taken over inverse squares, is 102 cm⁻¹.", "The lowest optical vibration's kinetic energy is 62% K and 38% P, and the highest one's 96% P.", "The structure's symmetry forbids piezoelectricity.", "The remaining notes are on the crystal's structure and ground state.", "At its size, the gap in r²SCAN+rVV10 is typically 20 to 40% too narrow, by our tests, and can be under half the real one."]}, "run_times": {"this_property": ["r²SCAN+rVV10 finite-difference Γ-point phonons with their ground state (8 atoms, 196 k-points): 29 s on 16 vCPUs (AMD EPYC).", "r²SCAN DFPT permittivity and Born charges with their ground state (8 atoms, 196 k-points, 405-point k-mesh for the density and further k-points of its own for the field's response): 39 s on 16 vCPUs (AMD EPYC).", "Together these used 18 vCPU-minutes."]}}